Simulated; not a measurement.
{"formula": "Cd3As2", "space_group": "I4_1/acd", "property": "relaxed structure and ground state", "method": {"name": "LDA", "program": "dft", "in_general": "The crystal is relaxed with density functional theory in a plane-wave PAW code, using LDA, the local density approximation, with spin. DFT starts from a learned potential's guess (PET-MAD or PET-OMat) where that lies near the starting structure, and from the starting structure too where the guess goes far. A few collinear magnetic orders are tried wherever a moment survives, and the relaxation keeps the starting symmetry unless such an order lowers it. All this is at 0 K, for perfectly ordered crystals, without zero-point energy, spin–orbit coupling, a Hubbard U or long-range dispersion forces.", "caveats": ["Its PAW files were made for PBE, and in tests two programs' LDA formation energies typically differed by 0.01 eV per atom, and by 0.02 in oxides."]}, "structure": {"origin_choice": 2, "cell": {"a": 12.432, "c": 25.143}, "sites": [["Cd", "32g", 0.1121, 0.1321, 0.3235], ["Cd", "32g", 0.1176, 0.1093, 0.062], ["Cd", "32g", 0.1179, 0.1153, 0.699], ["As", "16d", 0, 0.25, 0.2557], ["As", "16e", 0.2398, 0, 0.25], ["As", "32g", 0.0099, 0.0075, 0.627]], "relaxed_in": "LDA", "starting_structure": "a measured one from the Crystallography Open Database", "before_relaxation": {"space_group": "I4_1/acd", "origin_choice": 2, "cell": {"a": 12.633, "c": 25.427}, "sites": [["Cd", "32g", 0.1078, 0.1383, 0.3225], ["Cd", "32g", 0.1188, 0.1061, 0.0625], ["Cd", "32g", 0.1196, 0.1105, 0.6975], ["As", "16d", 0, 0.25, 0.2507], ["As", "16e", 0.2392, 0, 0.25], ["As", "32g", 0.0079, 0.004, 0.6268]]}}, "values": {"volume_Å3_per_atom": 24.29, "density_g_per_cm3": 6.66, "formation_energy_eV_per_atom": -0.031, "band_gap_eV": 0.0, "magnetic_order": "none"}, "measured": ["Measured at 100 K: a = 12.633 Å and c = 25.427 Å (Ali et al., Inorganic Chemistry, 2014; COD 4337945). The relaxed volume is 4.2% smaller. In the measured cell, the relaxed fractional coordinates put every atom within 0.13 Å of its measured place."], "notes_on_the_results": {"notes": ["Relaxed Cd₃As₂: space group I4_1/acd, 80 atoms in the primitive cell, 24.29 Å³ per atom, 6.66 g/cm³", "Neighbours: Cd1 has 4 As (2 at 2.62, 1 at 2.65 and 1 at 2.94 Å) and 3 Cd (1 at 3.32, 1 at 3.41 and 1 at 3.43 Å) [CdAs₄ tetrahedron, uneven bonds, angles 101 to 120°]. Cd2 has 4 As at 2.58 to 2.88 Å and 4 Cd at 3.16 to 3.32 Å [CdAs₄ tetrahedron, uneven bonds, angles 101 to 122°]. Cd3 has 4 As at 2.61 to 2.91 Å and 2 Cd at 3.16 and 3.23 Å [CdAs₄ tetrahedron, uneven bonds, angles 95 to 117°]. As1 has 6 Cd (2 at 2.64, 2 at 2.65 and 2 at 2.84 Å). As2 has 6 Cd (2 at 2.58, 2 at 2.61 and 2 at 2.94 Å). As3 has 6 Cd at 2.61 to 2.91 Å.", "Formation energy: −0.031 eV per atom, from hcp Cd (space group P6_3/mmc) and grey As (space group R-3m).", "Magnetism: no moments. No lower state came from starting with parallel spins.", "Band gap (LDA): none, or under 0.05 eV, as the valence and conduction bands touch or nearly do. The density of states at the Fermi level, averaged over about 0.1 eV, is under 0.02 per eV per atom."]}, "run_times": {"this_calculation": ["The learned potential PET-MAD, first guess at the structure, which DFT may not use (80 atoms): 16 s on 4 vCPUs (AMD EPYC).", "LDA single point, 5 runs (80 atoms): from 25 s (16 k-points, light settings) to 1.8 min (75 k-points) on 16 vCPUs, summing to 5.2 min.", "LDA relaxation (80 atoms, 3×3×3 k-mesh, 5 steps): 3.2 min on 16 vCPUs (Intel Xeon).", "LDA single point with band energies, 3 runs (80 atoms, 32 k-points): from 53 s (bands at 5 k-points) to 3.4 min (bands at 40 k-points) on 16 vCPUs, summing to 5.3 min.", "Together these used 3.7 vCPU-hours."]}}